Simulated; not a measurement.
{"formula": "Re", "space_group": "P6_3/mmc", "property": "the elastic constants, and the bulk, shear and Young's moduli", "method": {"name": "small strains, starting from the crystal as relaxed in vdW-DF-cx", "program": "VASP 6.6.1", "run_in": "vdW-DF-cx", "as_run": ["VASP strained the relaxed crystal, in vdW-DF-cx."], "in_general": "The cell is strained slightly along each independent direction, its atoms are relaxed, and the elastic constants are read from the stresses, in the ground state's own method and magnetic order. The moduli are Hill's means for a dense polycrystal at 0 K. They say how a perfect crystal gives at first, and nothing of when it yields or breaks. Our DFT code, VASP or ABINIT gives the forces and stresses, and our own scripts fit the constants to them. Outside our DFT code they also relax the atoms, and they correct VASP's stress for its cutoff."}, "notes": ["VASP strained the relaxed crystal, in vdW-DF-cx."], "values": {"bulk_modulus_in_GPa": 390, "shear_modulus_in_GPa": 184, "Young's_modulus_in_GPa": 478}, "structure": {"cell": {"a": 2.756, "c": 4.446}, "sites": [["Re", "2c", "1/3", "2/3", 0.25]], "relaxed_in": "vdW-DF-cx", "starting_structure": "a measured one from the Crystallography Open Database"}, "notes_on_the_results": {"notes": ["Elastic constants in GPa (atoms relaxed under strains of about 2%, x along a and y in the plane of a and b): C₁₁ = 649, C₁₂ = 288, C₁₃ = 231, C₃₃ = 710, C₄₄ = 165.", "A polycrystal, by Hill's mean: bulk modulus 390 GPa, shear modulus 184 GPa, Young's modulus 478 GPa, Poisson's ratio 0.30."]}, "run_times": {"this_calculation": ["The learned potential PET-OMat, finite-difference Hessian to precondition DFT's relaxation, 4 runs (2 atoms): 1 to 9 s each on 4 vCPUs (AMD EPYC), summing to 20 s.", "VASP, vdW-DF-cx relaxation in a fixed cell for the elastic constants, 4 runs (2 atoms, 16,200 k-points): from 66 s (1 step) to 40 min (10 steps) on 16 vCPUs, summing to 62 min.", "Together these used 17 vCPU-hours."]}}